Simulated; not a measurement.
{"formula": "CaZn3O4", "space_group": "Cm", "property": "point defect", "of": {"defect": "interstitial Ca"}, "method": {"name": "HSE06 supercell at one k-point, with the atoms held where r²SCAN left them after a search in PBEsol, and corrected for its size", "program": "VASP 6.6.1, with our DFT code for the band gap and the permittivities, and pydefect 0.10.1 for the correction"}, "notes": ["Charges from +2 to 0 were calculated, in a supercell of 72 atoms whose images lie 10.1 Å apart. There, at one mean-value k-point, away from Γ, VASP relaxed seven defect structures with PBEsol, and then, with r²SCAN, the best at each charge that the defect held. A relaxation stops, often at its first step in the second functional, once it is predicted to gain under 4 meV more in the first or 8 meV in the second, and that gain is counted. One that runs out of steps may have up to 50 meV left. The size correction (after Kumagai and Oba) uses a static permittivity of 8.8 to 9.5 by axis.", "Only its likeliest places were calculated, so a lower one may have been missed. Only the nearest neighbours are listed, so longer bonds may be left out.", "The remaining notes are on the crystal's structure and ground state.", "The gap of an oxide of Zn, Cd, In or tetravalent Sn in r²SCAN is often half the real one."], "caution": "Some of these results are doubtful; see the notes after them.", "structure": {"cell": {"a": 12.103, "b": 3.374, "c": 5.784, "beta": 117.89}, "sites": [["Ca", "2a", 0, 0, 0], ["Zn", "2a", 0.2402, 0, 0.8913], ["Zn", "2a", 0.5006, 0, 0.4877], ["Zn", "2a", 0.7557, 0, 0.4133], ["O", "2a", 0.0552, 0, 0.6887], ["O", "2a", 0.3087, 0, 0.2922], ["O", "2a", 0.5742, 0, 0.2545], ["O", "2a", 0.7935, 0, 0.7895]], "relaxed_in": "r²SCAN", "starting_structure": "a calculated one from the Alexandria database"}, "values": {"host_band_gap_eV": 3.02, "stable_charges": [2, 1, 0], "further_charges_may_be_stable": true, "transition_levels": [{"charges": "+2/+1", "above_valence_band_eV": 2.85, "below_conduction_band_eV": 0.17, "kind": "shallow donor"}, {"charges": "+1/0", "above_valence_band_eV": 2.98, "below_conduction_band_eV": 0.04, "kind": "shallow donor"}]}, "ground_state": {"method": "r²SCAN", "program": "our DFT code", "energy_above_hull_meV_per_atom": 100, "magnetic_order": "none"}, "notes_on_the_results": {"notes": ["VASP then ran HSE06 on two of the defect's structures and on the perfect cell, with the atoms held. Those are the states that were stable in r²SCAN or might become so, and the hybrid hasn't tested any other charge. The valence-band top is the perfect cell's highest level, moved by r²SCAN's step from its k-point to the true top, and the gap of 3.0 eV is HSE06's by our DFT code.", "As the Fermi level rises through the gap, the defect's charge goes from +2 to +1, then 0. (+2/+1) is shallow: no deeper state of its electron was found, and a hydrogen-like model with a calculated band mass of 0.26 free-electron masses binds it by roughly 0.17 eV. (+1/0) is shallow: no deeper state of its electron was found, and a hydrogen-like model with a calculated band mass of 0.26 free-electron masses binds it by roughly 0.043 eV. No negative state was found to be stable in the gap.", "Counting from the valence-band top, the study from r²SCAN's energies, in the same gap, has (+2/+1) shallow, about 0.17 eV from the conduction-band bottom by a hydrogen-like model; (+1/0) shallow, about 0.043 eV from the conduction-band bottom by a hydrogen-like model.", "At a charge of +2, it has 6 O at 2.24 to 2.47 Å and 1 Zn at 2.63 Å, and one Zn atom has moved 1.3 Å away from it.", "In HSE06 some of the charge is in a band at a charge of +1, so that state is left out.", "No run was made at a negative charge, since the search stops where PBEsol shows no level of the defect's own for more electrons, so such a state isn't ruled out.", "These further numbers aren't settled. A state at a charge of +1 isn't counted, since some of the charge is in a band. If it is counted, then by HSE06's own states, at +2 and +1, (+2/+1) lies 0.03 eV below the conduction-band bottom. The energy of so spread an electron depends on the cell. At its one k-point, the perfect crystal's lowest empty level lies 0.75 eV above the conduction-band bottom, and the electron gains up to 0.14 eV by exchange with itself.", "A shallow level's depth isn't the hybrid's own, since the model takes its mass and permittivity from the study in r²SCAN. HSE06 often makes so wide a gap too narrow, by a few tenths of an eV or, in the widest, by over 2 eV, so levels may lie further from one edge or both than is given, and one just inside the true gap may be missed.", "The remaining notes are on the crystal's structure and ground state.", "Learned potentials relaxed some other structures of this formula and put them higher, and DFT didn't calculate them, so one may still be lower."], "on_the_method": {"known_error": "This sort of defect wasn't checked systematically, but donors' levels deeper than 0.1 eV were 0.3 eV from measured ones on average, and anion vacancies' 0.5 eV."}}, "run_times": {"this_property": ["Our DFT code, r²SCAN single point (8 atoms, 96 k-points): 8 s on 4 vCPUs (AMD EPYC).", "Our DFT code, HSE06 single point with band energies (8 atoms, 108 k-points, bands at 1 k-point): 39 s on 16 vCPUs (AMD EPYC).", "Our DFT code, r²SCAN single point with band energies (8 atoms, 225 k-points, bands at 4 k-points): 11 s on 4 vCPUs (AMD EPYC).", "Our DFT code, r²SCAN DFPT Γ-point phonons, permittivity and Born charges with their ground state (8 atoms, 135 k-points, further k-points of its own for the field's response): 37 s on 16 vCPUs (AMD EPYC).", "pydefect, finite-size charge corrections, 8 runs: 2 s each on 4 vCPUs (Intel Xeon), summing to 16 s.", "Its runs, timed or not, include those on the perfect crystal, and the semilocal search for the defect's structures."]}}